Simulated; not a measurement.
{"formula": "K2O2", "space_group": "Immm", "property": "refractive index and optical absorption", "method": {"name": "r²SCAN by independent particles, moved to HSE06's gap, without excitons, local fields, phonons or spin–orbit coupling", "program": "dft", "known_error": "In our tests on 54 crystals with direct gaps over 1.2 eV, it missed the refractive index measured below the gap by 3% on average, while Abbe numbers were about a quarter too high, and absorption near the edge was often only half the measured."}, "notes": ["Local fields, which are strong in a molecule or a molecular ion, would lower the index most along its bonds, and can halve the birefringence.", "The onsets share the error of HSE06's gap. In our tests on 150 semiconductors to which it gave 1 to 4 eV, HSE06 missed the measured gap by 0.3 eV on average, and was up to about 1 eV too narrow in ionic ones.", "Coordinates of k are in the reciprocal axes of the conventional cell.", "The remaining notes are on the crystal's structure and ground state.", "The gap in r²SCAN is typically 20 to 30% too narrow, by our tests."], "structure": {"cell": {"a": 4.004, "b": 5.641, "c": 6.709}, "sites": [["K", "4i", 0, 0, 0.2606], ["O", "4g", 0, 0.3664, 0]], "relaxed_in": "r²SCAN", "starting_structure": "a calculated one from the Alexandria database"}, "values": {"refractive_index_at_long_wavelengths": 1.56, "electronic_permittivity": 2.43, "refractive_index_at_589_nm": 1.58, "refractive_index_at_589_nm_by_polarisation": {"along a": 1.55, "along b": 1.66, "along c": 1.51}, "birefringence_at_long_wavelengths": 0.139, "birefringence_at_589_nm": 0.149, "abbe_number": 37, "onset_of_direct_absorption_at_1_per_μm_eV": 4.18, "onset_above_band_gap_eV": 0.27, "onset_of_direct_absorption_at_10_per_μm_eV": 5.51, "direct_absorption_at_589_nm_per_μm": 0, "efficiency_of_an_ideal_solar_cell_0.5_μm_thick_by_direct_absorption_percent": 0.0}, "ground_state": {"method": "r²SCAN", "program": "dft", "energy_above_hull_meV_per_atom": 0, "magnetic_order": "none"}, "notes_on_the_results": {"notes": ["Every transition is moved up by 1.25 eV, which makes the least direct gap 4.06 eV, as in HSE06. The band gap in HSE06 is 3.91 eV, and without phonons nothing is absorbed between the two.", "The transition across r²SCAN's least direct gap, at a point near k = (0, 0.33, 0), is weak: its Kane energy 2|p|²/m is 0.06 eV, as a mean over polarisations (0.00 along a, 0.00 along b and 0.19 along c). No transition at that point up to 3.0 eV higher has a mean Kane energy of 1 eV.", "Some polarisation reaches 1 per μm at 4.09 eV, and at 4.50 eV all of them do, a spread of 0.41 eV. By axis, it is first reached at 4.17 eV along a, 4.50 eV along b and 4.09 eV along c.", "Up to 11 eV, the mean ε₂, smoothed by 0.1 eV, has peaks of 0.53 at 4.7 eV, 0.81 at 5.8 eV, 1.3 at 8.2 eV and 2.7 at 9.5 eV."]}, "run_times": {"this_property": ["HSE06 single point with band energies (4 atoms, 144 k-points, bands at 4 k-points): 8 s on 16 vCPUs (Intel Xeon).", "r²SCAN single point with independent-particle optics (4 atoms, 256 k-points, 128-point k-mesh for the optics, 31 bands, k·p interpolation between the k-points): 20 s on 4 vCPUs (Intel Xeon).", "r²SCAN single point with independent-particle optics (4 atoms, 256 k-points, 1 k-point for the optics, 8 empty bands): 6 s on 4 vCPUs (Intel Xeon).", "Together these used 3.9 vCPU-minutes."]}}